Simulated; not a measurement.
{"formula": "Tl2Hg3Te4", "space_group": "C2/c", "property": "the gap, split-off energies, and Rashba and valley splittings of an insulator", "method": {"name": "a study of the band edges with spin–orbit coupling, starting from the crystal as relaxed in r²SCAN+rVV10", "program": "dft", "settings": {"functional": "r2SCAN"}, "run_in": "r²SCAN with spin–orbit coupling", "as_run": ["The DFT code calculated the crystal again in r²SCAN with spin–orbit coupling, self-consistently and with no atom moved."], "in_general": "The DFT code finds the band edges self-consistently with spin–orbit coupling, on the ground state's structure. A Rashba or other linear coefficient is half the slope at which the spins' branches part, from where time reversal joins them. In r²SCAN, split-off energies lie typically 5% under the measurements in Carrier and Wei (arXiv:cond-mat/0403409). One giant Rashba splitting matches Sakano's photoemission (arXiv:1205.3005). The gaps are too narrow. The DFT code gives the levels and spins. Our own scripts take their differences and slopes, and take the crystal field out of a split-off energy by Hopfield's model."}, "notes": ["The DFT code calculated the crystal again in r²SCAN with spin–orbit coupling, self-consistently and with no atom moved.", "The crystal has an inversion, which with time reversal keeps every level twofold, so no band's spins are split."], "values": {"band_gap_with_spin–orbit_coupling_in_r²SCAN_in_eV": 0.84, "split-off_energy_of_the_valence_edge_in_r²SCAN_in_eV": null, "spin_splitting_at_the_valence_edge_in_r²SCAN_in_meV": 0, "linear_coefficient_of_the_valence_edge's_spin_splitting_in_r²SCAN_in_eV_Å": 0, "share_of_Rashba's_pattern_in_the_valence_edge's_spins_in_r²SCAN_in_%": 0, "share_of_the_valence_edge's_spins_on_one_axis_in_r²SCAN_in_%": null, "overall_share_of_the_valence_edge's_spins_on_one_axis_in_r²SCAN_in_%": null, "split-off_energy_of_the_conduction_edge_in_r²SCAN_in_eV": null, "spin_splitting_at_the_conduction_edge_in_r²SCAN_in_meV": 0, "linear_coefficient_of_the_conduction_edge's_spin_splitting_in_r²SCAN_in_eV_Å": 0, "share_of_Rashba's_pattern_in_the_conduction_edge's_spins_in_r²SCAN_in_%": 0, "share_of_the_conduction_edge's_spins_on_one_axis_in_r²SCAN_in_%": null, "overall_share_of_the_conduction_edge's_spins_on_one_axis_in_r²SCAN_in_%": null, "valley_splitting_of_the_valence_edge_in_r²SCAN_in_meV": 0}, "structure": {"cell": {"a": 12.718, "b": 7.432, "c": 13.809, "beta": 117.38}, "sites": [["Tl", "8f", 0.1561, 0.0887, 0.0424], ["Hg", "4e", 0, 0.1399, 0.25], ["Hg", "8f", 0.0571, 0.3749, 0.6521], ["Te", "8f", 0.1064, 0.3658, 0.4368], ["Te", "8f", 0.1872, 0.0964, 0.7698]], "relaxed_in": "r²SCAN+rVV10", "starting_structure": "a measured one from the Crystallography Open Database"}, "notes_on_the_results": {"notes": ["Band gap with the coupling: 0.84 eV, direct, at Γ, against 0.98 eV without it.", "Without the coupling, neither edge is a threefold level that lies clear of the other bands, so no split-off energy is given."]}, "run_times": {"this_calculation": ["r²SCAN single point, 2 runs (18 atoms): 10 s (15 k-points) and 25 s (60 k-points) on 4 vCPUs.", "r²SCAN single point with band energies, 2 runs (18 atoms, 50 k-points): 33 s (bands at 22 k-points) and 1.9 min (bands at 90 k-points) on 4 vCPUs.", "r²SCAN+SOC single point with band energies (18 atoms, 30 k-points, with a search for the band edges over many further k-points): 54 s on 16 vCPUs (Intel Xeon).", "Together these used 27 vCPU-minutes."]}}